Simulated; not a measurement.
{"formula": "RuS2", "space_group": "Pa-3", "property": "point defect", "of": {"defect": "O on S's site"}, "method": {"name": "r²SCAN supercell at one k-point, searched from several starting structures in PBEsol, corrected for its size, and set against HSE06's band edges", "program": "VASP 6.6.1, with our DFT code for the band edges and the permittivity, and pydefect 0.10.1 for the correction", "known_error": "This sort of defect wasn't checked systematically, but donors' levels deeper than 0.1 eV were 0.4 eV from measured ones on average, and anion vacancies' 0.6 eV; formation energies were 0.5 eV off for Schottky and Frenkel pairs, nearly all in halides, and a like calculation of neutral oxygen vacancies was 0.8 eV off."}, "notes": ["O₂ is taken as no richer than at 1000 K and 1 bar, and all else is at 0 K."], "caution": "Some of these results are doubtful; see the notes after them.", "values": {"host_band_gap_eV": 1.73, "stable_charges": [2, 0], "transition_levels": [{"charges": "+2/0", "above_valence_band_eV": 0.2, "below_conduction_band_eV": 1.53}], "formation_energy_with_fermi_level_at_valence_band_top_eV": {"+2": 0.61, "0": 1.02, "-1": 3.36}, "formation_energy_with_fermi_level_in_mid_gap_eV": 1.02, "growth_for_these_energies": {"favours_the_defect": "most", "chemical_potentials_from_elements_at_0_K_eV": {"O": -1.42, "S": -0.68}, "in_equilibrium_with": ["solid RuO₂ from the Materials Project"]}}, "structure": {"cell": {"a": 5.632}, "sites": [["Ru", "4a", 0, 0, 0], ["S", "8c", 0.3879, 0.3879, 0.3879]], "relaxed_in": "r²SCAN", "starting_structure": "a measured one from the Crystallography Open Database"}, "ground_state": {"method": "r²SCAN", "program": "our DFT code", "energy_above_hull_meV_per_atom": 0, "magnetic_order": "none"}, "notes_on_the_results": {"notes": ["Charges from +2 to −2 were calculated, in a supercell of 48 atoms whose images lie 9.8 Å apart. There, at one mean-value k-point, away from Γ, VASP relaxed 16 defect structures with PBEsol, and then, with r²SCAN, the best at each charge that the defect held. A relaxation stops, often at its first step in the second functional, once it is predicted to gain under 4 meV more in the first or 8 meV in the second, and that gain is counted. One that runs out of steps may have up to 50 meV left. The size correction (after Kumagai and Oba) uses a static permittivity of 17.5.", "Aligned by the mean electrostatic potential, HSE06's valence-band top lies 0.64 eV below r²SCAN's, and its conduction-band bottom 0.23 eV above r²SCAN's, whose gap is 0.86 eV with the supercell's settings. Unless it is said below, a deep level stays put while those edges move, so its depth changes by that edge's shift.", "The level (+2/0) takes more than one electron at once (negative U), and there the charge +1 lies at most 0.20 eV higher (as 0 with a free hole).", "At a charge of 0, it has 1 S at 1.74 Å and 3 Ru at 2.39 to 2.45 Å, where S had 1 S at 2.19 Å and 3 Ru at 2.36 Å. At a charge of +2, it has 2 Ru at 2.00 to 2.03 Å and 1 S at 2.36 Å, where S had 1 S at 2.19 Å and 3 Ru at 2.36 Å (of which 1 Ru is now 2.85 Å away), and lies 0.5 Å off the site.", "That near the valence-band top, and at so high a charge, (+2/0) may not lie in the gap at all, given the error of the correction for the cell's size.", "With the Fermi level at the valence-band top, the formation energy is 6.01 eV at a charge of −2. By these runs that charge is never stable, and in a larger cell the defect may not keep it.", "The level (+2/0) lies inside r²SCAN's own valence band, and would leave the gap if it moved with that edge to HSE06's. An electron that might trap itself beside it wasn't sought. Only the nearest neighbours are listed, so longer bonds may be left out.", "The remaining notes are on the crystal's structure and ground state.", "An estimate puts this formula's other structure higher. It rests on a stored DFT result in ABINIT's r²SCAN, shifted by a fit to the scale of our DFT code's r²SCAN. Only the shift depends on a structure that a learned potential relaxed.", "At its size, the gap in r²SCAN is typically 20 to 40% too narrow, by our tests, and can be under half the real one."]}, "run_times": {"this_property": ["Our DFT code, r²SCAN single point (12 atoms, 54 k-points): 6 s on 4 vCPUs (AMD EPYC).", "Our DFT code, HSE06 single point with band energies (12 atoms, 5×5×5 k-mesh, bands at 3 k-points): 54 s on 16 vCPUs (AMD EPYC).", "Our DFT code, r²SCAN single point with band energies (12 atoms, 5×5×5 k-mesh, bands at 4 k-points): 6 s on 4 vCPUs (AMD EPYC).", "Our DFT code, r²SCAN DFPT Γ-point phonons, permittivity and Born charges with their ground state (12 atoms, 128 k-points, further k-points of its own for the field's response): 30 s on 16 vCPUs (AMD EPYC).", "pydefect, finite-size charge corrections, 18 runs: 2 to 3 s each on 4 vCPUs, summing to 44 s.", "Its runs, timed or not, include those on the perfect crystal, and any on an element, but not those behind its hull of competing phases."]}}